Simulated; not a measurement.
{"formula": "Cu4Ti7S16", "space_group": "R3m", "property": "surface energy and work function", "of": {"face": "(0 0 0 1)", "terminations": ["half a plane of Cu, with Cu at 0.78 Å, 4 S at 1.52 Å, 3 Ti at 2.88 Å, 4 S at 4.30 Å and Cu at 5.01 Å beneath it as cut", "half a plane of Cu, with Cu at 0.77 Å, 4 S at 1.52 Å, 3 Ti at 2.88 Å, 4 S at 4.28 Å and Ti at 5.60 Å beneath it as cut"]}, "method": {"name": "r²SCAN on a slab", "program": "dft", "known_error": "In our r²SCAN tests, work functions were 0.2 eV too low on average and up to 0.7 (37 faces of 16 crystals), and five elements' mean surface energies within 21% of measurement; compounds' are untested."}, "notes": ["The surface stress is rough: in our test on one face of a metal, it went from 0.8 to 1.9 N/m with the mesh and the thickness.", "The cut leaves half of one plane on each side, and a face that ends in a whole plane can have very different values.", "The cut breaks 11.7 Cu–S (2.28 to 2.48 Å) bonds per nm², for the two new faces together.", "The slab's two sides differ, so its energy and stress are their means, and any pair of numbers is in the order of the terminations.", "The slab is bare and stoichiometric. A learned potential (PET-OMat) chose its cut and starting positions, from which r²SCAN relaxed it, with its middle held. A reconstruction may have been missed, and no other thickness was tried.", "The remaining notes are on the crystal's structure and ground state.", "r²SCAN puts Cu's and Ag's filled d levels too high, so such a compound's gap is typically 0.6 to 1.1 eV too narrow, and can close."], "caution": "Some of these results are doubtful; see the notes after them.", "structure": {"cell": {"a": 7.036, "c": 34.608}, "sites": [["Cu", "3a", 0, 0, 0], ["Cu", "3a", 0, 0, 0.1221], ["Cu", "3a", 0, 0, 0.3108], ["Cu", "3a", 0, 0, 0.6218], ["Ti", "3a", 0, 0, 0.8157], ["Ti", "9b", 0.1627, 0.8373, 0.3939], ["Ti", "9b", 0.1677, 0.8323, 0.8944], ["S", "3a", 0, 0, 0.1875], ["S", "3a", 0, 0, 0.4337], ["S", "3a", 0, 0, 0.6879], ["S", "3a", 0, 0, 0.9342], ["S", "9b", 0.1574, 0.8426, 0.7689], ["S", "9b", 0.16, 0.84, 0.2667], ["S", "9b", 0.1726, 0.8274, 0.5203], ["S", "9b", 0.1727, 0.8273, 0.0215]], "relaxed_in": "r²SCAN", "starting_structure": "a guess, made by putting other elements into another crystal's structure, and relaxing or resizing it with learned potentials", "slab": {"atoms": 54, "thickness_A": 11.5, "surface_cell": {"a": 7.04, "b": 12.19, "gamma": 90.0}}}, "values": {"mean_surface_energy_J_per_m2": 0.34, "work_function_eV": [5.01, 4.94], "mean_tensile_surface_stress_averaged_over_directions_N_per_m": -1.1, "outer_atoms_move_out_from_slab_middle_A": [{"Cu": -0.81}, {"Cu": -0.84}]}, "ground_state": {"method": "r²SCAN", "program": "dft", "energy_above_hull_meV_per_atom": 0, "magnetic_order": "none"}, "notes_on_the_results": {"notes": ["The atoms of so soft a crystal can stay where the learned potential left them, with forces under the limit, so the outer atoms' moves are unsure.", "Another cut of this face gives 0.37 J/m², as the mean of its two sides."]}, "run_times": {"this_property": ["The learned potential PET-OMat, first guess at the structure, which DFT may not use (27 atoms): 12 s on 4 vCPUs (AMD EPYC).", "The learned potential PET-OMat, screening and relaxations of candidate slabs, 4 runs: from 2.1 min (at most 112 atoms, 1 face) to 12 min (at most 112 atoms, 12 faces) on 16 vCPUs (AMD EPYC), summing to 22 min.", "r²SCAN relaxation in a fixed cell, 5 runs (cell with vacuum): from 51 s (27 atoms, 36 k-points, 5 steps) to 5.3 min (81 atoms, 18 k-points, 7 steps) on 16 vCPUs, summing to 13 min.", "r²SCAN single point, 10 runs: from 18 s (27 atoms, 64 k-points, cell with vacuum) to 8.8 min (54 atoms, 240 k-points) on 16 vCPUs (Intel Xeon), summing to 38 min.", "Together these used 19 vCPU-hours.", "These runs were for 5 cuts of its faces together."]}}